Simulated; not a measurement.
{"formula": "GaTiTaO6", "space_group": "P4_2nm", "property": "spin–orbit splittings at the band edges", "method": {"name": "r²SCAN with spin–orbit coupling", "program": "dft", "known_error": "In our tests on 11 semiconductors with no atom heavier than tellurium, r²SCAN's split-off energies were typically 5% under the measured ones (in Carrier and Wei, arXiv:cond-mat/0403409), while its gaps are usually too narrow, and its spin splittings have had only one test against measurement (Sakano et al., arXiv:1205.3005)."}, "notes": ["The bands, and so the gap, were made self-consistent with spin–orbit coupling, with no atom moved.", "The remaining notes are on the crystal's structure and ground state.", "The gap in r²SCAN is typically 20 to 30% too narrow, by our tests."], "values": {"r²SCAN_gap_without_the_coupling_eV": 2.32, "r²SCAN_gap_with_the_coupling_eV": 2.33, "valence_top_at": "Γ", "conduction_bottom_at": "Γ", "valence_spin_splitting_meV": 0, "valence_spin_splitting_coefficient_α_eV_Å": "under 0.05", "conduction_spin_splitting_meV": 0, "conduction_spin_splitting_coefficient_α_eV_Å": "under 0.05"}, "structure": {"cell": {"a": 4.624, "c": 8.992}, "sites": [["Ga", "2a", 0, 0, 0], ["Ti", "2a", 0, 0, 0.332], ["Ta", "2a", 0, 0, 0.666], ["O", "4c", 0.1953, 0.1953, 0.1673], ["O", "4c", 0.1955, 0.1955, 0.4982], ["O", "4c", 0.199, 0.199, 0.8321]], "relaxed_in": "r²SCAN", "starting_structure": "a calculated one from the Materials Project"}, "ground_state": {"method": "r²SCAN", "program": "dft", "energy_above_hull_meV_per_atom": 24, "magnetic_order": "none"}, "notes_on_the_results": {"notes": ["Without the coupling, neither edge is a threefold level that lies clear of the other bands, so no split-off energy is given.", "Spins at the valence edge: the band's two branches lie within 1 meV of each other. Near Γ they have no splitting that is linear in k, or one with a coefficient under 0.05 eV Å.", "Spins at the conduction edge: the band's two branches lie within 1 meV of each other. Near Γ they have no splitting that is linear in k, or one with a coefficient under 0.05 eV Å. The fit gives about 0.011, which is too small to be resolved here."]}, "run_times": {"this_property": ["r²SCAN+SOC single point with band energies (18 atoms, 75 k-points, with a search for the band edges over many further k-points): 42 s on 16 vCPUs (AMD EPYC)."]}}